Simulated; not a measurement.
{"formula": "CaMgAg6", "space_group": "Pmm2", "property": "Bader charges", "method": {"name": "r²SCAN, with Bader's analysis of the density", "program": "our DFT code", "known_error": "In our tests on over 100 crystals, our DFT code's and VASP's mean charges of an element differed by 0.01 e in the median, and by about 0.3 e at most, in perchlorates, where our DFT code's match a calculation with all the electrons."}, "notes": ["A Bader charge is not an oxidation state: in a salt it's usually smaller, and in an alloy it also counts how the atoms share the space.", "Our own script averages the atoms' charges, and gives any maximum of the density on a bond between two like atoms of a non-metal or metalloid to those atoms.", "Electrons between the atoms, as in an electride, count as an atom's unless the density has a maximum there."], "values": {"mean_charges_e": {"Ca": 1.37, "Mg": 1.57, "Ag": -0.49}, "mean_basin_volumes_Å3": {"Ca": 12.8, "Mg": 6.4, "Ag": 22.0}}, "structure": {"cell": {"a": 4.84, "b": 6.031, "c": 5.183}, "sites": [["Ca", "1a", 0, 0, 0], ["Mg", "1d", 0.5, 0.5, 0.3154], ["Ag", "1b", 0, 0.5, 0.9939], ["Ag", "1c", 0.5, 0, 0.3705], ["Ag", "2g", 0, 0.265, 0.4957], ["Ag", "2h", 0.5, 0.2658, 0.8231]], "relaxed_in": "r²SCAN", "starting_structure": "a calculated one from the Alexandria database"}, "ground_state": {"method": "r²SCAN", "program": "our DFT code", "energy_above_hull_meV_per_atom": 39, "magnetic_order": "none"}, "run_times": {"this_property": ["Our DFT code, r²SCAN single point with Bader charges (8 atoms, 588 k-points): 58 s on 4 vCPUs (AMD EPYC)."]}}